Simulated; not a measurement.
{"formula": "Sc3CrAl3Si2", "space_group": "P-62m", "property": "plasma frequency and Fermi velocity", "method": {"name": "r²SCAN", "program": "The DFT code and BoltzTraP2 26.3.1", "known_error": "In our tests on 28 metals, its plasma frequencies missed the measured ones by 13% in the median and were mostly too high, most of all in the magnets Fe and FeSn, at 1.7 and 2.6 times the measured."}, "notes": ["BoltzTraP2 interpolated the bands from 788 irreducible k-points. The sums over the Fermi surface are at 300 K, without spin–orbit coupling. The plasma frequency is Drude's, unscreened. All electrons are taken to have one mean free path λ, which isn't calculated. Correlations that make electrons heavier are left out.", "These are the figures of the magnetic order that is given, and can change much with that order.", "The remaining notes are on the crystal's structure and ground state.", "r²SCAN puts the magnetic metals Cr, Fe and Co too low in energy beside many of their compounds, so one that has been made can seem unstable, most of all where that element is among its competing phases.", "r²SCAN can give a metal moments that are too large, or that the real one lacks, and can choose the wrong order."], "caution": "The crystal's structure or ground state is in some doubt; see the notes after the results.", "values": {"plasma_frequency_eV": 2.14, "rms_fermi_velocity_1e5_m_per_s": 3.16, "resistivity_times_mean_free_path_1e-16_ohm_m2": 35.9, "lowest_plasma_frequency_eV": 1.28, "highest_plasma_frequency_eV": 3.23, "resistivity_times_mean_free_path_along_best_axis_1e-16_ohm_m2": 16.5, "resistivity_times_mean_free_path_along_worst_axis_1e-16_ohm_m2": 86.5}, "structure": {"cell": {"a": 6.624, "c": 4.083}, "sites": [["Sc", "3f", 0.4221, 0, 0], ["Cr", "1a", 0, 0, 0], ["Al", "3g", 0.7548, 0, 0.5], ["Si", "2d", "1/3", "2/3", 0.5]], "relaxed_in": "r²SCAN", "starting_structure": "a calculated one from the Alexandria database"}, "ground_state": {"method": "r²SCAN", "program": "dft", "energy_above_hull_meV_per_atom": 25, "magnetic_order": "antiferromagnetic", "kind_of_order_is_decided_in_this_method": false}, "notes_on_the_results": {"notes": ["The plasma frequency is 1.28 eV in the ab plane and 3.23 along c, with a root mean square of 2.14. On their own k-mesh, these sums have 0.30 states per eV and atom at the Fermi level.", "The resistivity times λ is 86.5 × 10⁻¹⁶ Ω m² in the ab plane and 16.5 along c, with a harmonic mean of 35.9.", "The remaining notes are on the crystal's structure and ground state.", "The magnetic order is undecided, since the lowest states are too close to rank with confidence."]}, "run_times": {"this_property": ["r²SCAN single point with band energies, 8 runs (18 atoms, 384 k-points, spin-polarised): from 48 s (bands at 54 k-points) to 2.2 min (bands at 394 k-points) on 16 vCPUs, summing to 12 min.", "BoltzTraP2, band interpolation and Boltzmann transport, 4 runs (18 atoms): from 4 s (16 bands, 54 irreducible k-points) to 6 s (16 bands, 788 irreducible k-points) on 4 vCPUs, summing to 18 s.", "Together these used 3.3 vCPU-hours."]}}